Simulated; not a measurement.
{"formula": "C40H28CuN2O6", "space_group": "P-1", "property": "effective masses", "method": {"name": "r²SCAN+rVV10 without spin–orbit coupling or phonons, as the bare bands' conductivity masses, averaged over each edge's carriers at 300 K", "program": "The DFT code and BoltzTraP2 26.3.1"}, "notes": ["A carrier's mass is the harmonic mean over directions.", "The distance to the next band is the least at one k-point, among the states within 0.1 eV of the edge.", "A density-of-states mass is that of one band with both spins which would hold as many carriers.", "The moments are held in their order, which a real crystal may have lost at 300 K. Another order, even of nearly the same energy, can halve or double a heavy mass.", "Values are capped at 50 mₑ. A heavier mass is only rough, and the interpolation's noise can make it far too light.", "Coordinates of k are in the reciprocal axes of the conventional cell.", "The remaining notes are on the crystal's structure and ground state.", "r²SCAN binds monovalent Cu in oxides too weakly against divalent Cu and the metal, by about 0.1 eV for each Cu atom in our test against measurement. So it makes Cu₂O unstable against CuO and Cu, though the real one is stable.", "Without a U, the gap in r²SCAN+rVV10 of a compound with moments on an open d shell can be several times too narrow.", "r²SCAN+rVV10 can choose the wrong magnetic order, or give one to a crystal that really has none."], "caution": "Some of these results are doubtful; see the notes after them.", "values": {"electron_mass_mₑ": "over 50", "electron_masses_by_direction_mₑ": {"at 10° from b": "over 50", "at 21° from [111]": "over 50", "at 10° from [10−1]": "over 50"}, "electron_density_of_states_mass_mₑ": 12, "effective_density_of_conduction_states_at_300_K_per_cm3": 1e+21, "conduction_bottom_at": "zone-boundary point k = (0, 0.5, 0)", "distance_to_the_next_conduction_band_of_its_spin_eV": 0.06, "distance_to_the_conduction_bottom_of_the_other_spin_eV": 0.07, "hole_mass_mₑ": "over 50", "hole_masses_by_direction_mₑ": {"at 8° from a": 28, "at 21° from [011]": "over 50", "at 13° from [01−1]": "over 50"}, "hole_density_of_states_mass_mₑ": 8.0, "effective_density_of_valence_states_at_300_K_per_cm3": 5.7e+20, "valence_top_at": "zone-boundary point k = (0, 0, 0.5)", "distance_to_the_next_valence_band_of_its_spin_eV": 0.04, "distance_to_the_valence_top_of_the_other_spin_eV": 0.14}, "structure": {"cell": {"a": 8.41, "b": 9.734, "c": 10.577, "alpha": 112.28, "beta": 96.55, "gamma": 108.73}, "sites": [["N", "2i", 0.2584, 0.0673, 0.9108], ["H", "2i", 0.02, 0.574, 0.9041], ["H", "2i", 0.0634, 0.1175, 0.7136], ["H", "2i", 0.0796, 0.9211, 0.5251], ["H", "2i", 0.1079, 0.3616, 0.9254], ["H", "2i", 0.1766, 0.7171, 0.5461], ["H", "2i", 0.2172, 0.8301, 0.7907], ["H", "2i", 0.2595, 0.8247, 0.1009], ["H", "2i", 0.3251, 0.3085, 0.0347], ["H", "2i", 0.3337, 0.0363, 0.3921], ["H", "2i", 0.361, 0.6086, 0.9658], ["H", "2i", 0.4135, 0.59, 0.7262], ["H", "2i", 0.4586, 0.5689, 0.1902], ["H", "2i", 0.5011, 0.1558, 0.6445], ["H", "2i", 0.4768, 0.1091, 0.2265], ["Cu", "1a", 0, 0, 0], ["C", "2i", 0.023, 0.2081, 0.702], ["C", "2i", 0.0023, 0.5349, 0.189], ["C", "2i", 0.0489, 0.347, 0.8219], ["C", "2i", 0.0572, 0.813, 0.4305], ["C", "2i", 0.0852, 0.556, 0.3223], ["C", "2i", 0.1123, 0.698, 0.4428], ["C", "2i", 0.1182, 0.286, 0.2335], ["C", "2i", 0.1448, 0.4377, 0.338], ["C", "2i", 0.1842, 0.1843, 0.2737], ["C", "2i", 0.282, 0.2456, 0.4171], ["C", "2i", 0.3054, 0.4013, 0.5134], ["C", "2i", 0.3138, 0.9537, 0.8397], ["C", "2i", 0.3543, 0.1574, 0.4664], ["C", "2i", 0.3751, 0.2202, 0.977], ["C", "2i", 0.3989, 0.4695, 0.655], ["C", "2i", 0.3945, 0.8533, 0.0988], ["C", "2i", 0.4461, 0.2238, 0.6061], ["C", "2i", 0.4685, 0.3804, 0.7002], ["C", "2i", 0.4509, 0.7343, 0.0242], ["C", "2i", 0.4844, 0.9876, 0.8311], ["O", "2i", 0.0351, 0.2265, 0.1001], ["O", "2i", 0.1537, 0.044, 0.1794], ["O", "2i", 0.2383, 0.4913, 0.4737]], "relaxed_in": "r²SCAN+rVV10", "starting_structure": "a measured one from the Crystallography Open Database"}, "ground_state": {"method": "r²SCAN+rVV10", "program": "dft", "energy_above_hull_meV_per_atom": 229, "magnetic_order": "ferromagnetic", "kind_of_order_is_decided_in_this_method": false}, "notes_on_the_results": {"notes": ["The conduction band comes within 0.02 eV of its bottom at the zone-boundary point k = (0, 0, 0.5) too.", "Electrons, whose edge lies at the zone-boundary point k = (0, 0.5, 0): 100 mₑ at 10° from b, 300 at 21° from [111] and 790 at 10° from [10−1], with a harmonic mean of 210. Their band comes within 0.02 eV of that edge at the zone-boundary point k = (0, 0, 0.5), where the gap counts as direct. Their density-of-states mass, that of one band with both spins which would hold as many carriers as all their valleys do, is 11.9 mₑ. At the edge's own wavevector, the next band of its spin lies 0.13 eV higher. Among the states within 0.1 eV of the edge, that vertical distance falls to about 0.06 eV. The other spin's edge lies about 0.07 eV higher.", "Holes, whose edge lies at the zone-boundary point k = (0, 0, 0.5): 28.5 mₑ at 8° from a, 67 at 21° from [011] and 170 at 13° from [01−1], with a harmonic mean of 54. Their density-of-states mass, that of one band with both spins which would hold as many carriers as all their valleys do, is 7.98 mₑ. At the edge's own wavevector, the next band of its spin lies 0.20 eV lower. Among the states within 0.1 eV of the edge, that vertical distance falls to about 0.04 eV. The other spin's edge lies about 0.14 eV lower.", "HSE06 puts the conduction bottom at zone-boundary point k = (0, 0.5, −0.5), so the electrons' masses may differ from these.", "HSE06 puts the valence top at zone-boundary point k = (0, 0.5, 0), so the holes' masses may differ from these.", "The remaining notes are on the crystal's structure and ground state.", "Its volume ends 8% smaller than in the measured structure from which it began. The calculation leaves out thermal and zero-point expansion.", "The magnetic order is undecided, since the lowest states are too close to rank with confidence. The spins lie 8.4 Å or more apart and hardly couple, so they would be paramagnetic at all but the lowest temperatures."], "on_the_method": {"known_error": "We have no test on magnets or on crystals of molecules or on bands as narrow as its electrons' and holes', whose masses depend strongly on the functional, and whose real carriers often hop as small polarons."}}, "run_times": {"this_property": ["r²SCAN+rVV10 single point with band energies, 6 runs (77 atoms, 60 k-points, spin-polarised): from 71 s (bands at 1 k-point) to 6.3 min (bands at 320 k-points) on 16 vCPUs (Intel Xeon), summing to 22 min.", "BoltzTraP2, band interpolation and Boltzmann transport (77 atoms, 10 bands, 380 irreducible k-points): 7 s on 4 vCPUs (Intel Xeon).", "Together these used 6.0 vCPU-hours."]}}